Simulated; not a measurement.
{"series": "Ions by the loss of NMe2 from M(NtBu)(NMe2)2, in the gas", "what_changes": "the central atom, M", "about": "These values are gathered from the members' own records, and the series may have further members that aren't given here. A pair of members is compared in the methods that have both. The methods disagree on it if two put it in opposite orders, each by more than any stated margin, and it's otherwise too close to tell if one is within that margin. Signs are counted likewise. A percentage is null where the mean size is within the margin. Agreement between methods doesn't show that they're right.", "quantities": [{"quantity": "the threshold at 0 K of dissociative attachment, with the electron on what is lost, in eV", "methods_and_checks": ["A threshold is the least energy that an electron has to bring for the parts at rest, with no barrier or resonance calculated, and a negative one means that the step gives out energy. Single points in PySCF, in a triple-zeta basis with diffuse functions (quadruple zeta for CCSD(T)), on ωB97X-D3(BJ) structures, with a shared spin–orbit shift and, unless the value is vertical, zero-point energy. A member may never have been made. Each ion has the lowest form that any start reached. Other isomers weren't searched for, and may lie lower. Thresholds of attachment aren't checked against measurements."], "members": [{"member": "e⁻ + Ta(NtBu)(NMe2)2 → Ta(NtBu)(NMe2) + NMe2⁻", "ωB97M-V": 3.46, "PBE0-D3(BJ)": 3.54, "r²SCAN-D4": 3.53, "B2GP-PLYP-D3(BJ)": 3.5}, {"member": "e⁻ + Mo(NtBu)(NMe2)2 → Mo(NtBu)(NMe2) + NMe2⁻", "note": "The methods disagree on the spin of Mo(NtBu)(NMe2)2: the triplet is lower in PBE0-D3(BJ), by up to 0.02 eV. The relaxed Mo(NtBu)(NMe2)2 is taken as the singlet in every method.", "ωB97M-V": 2.65, "PBE0-D3(BJ)": 2.47, "r²SCAN-D4": 2.45, "B2GP-PLYP-D3(BJ)": 2.98}, {"member": "e⁻ + W(NtBu)(NMe2)2 → W(NtBu)(NMe2) + NMe2⁻", "note": "The doublet of W(NtBu)(NMe2) lies too close to its quartet to be sure of its spin.", "ωB97M-V": 3.63, "PBE0-D3(BJ)": 3.47, "r²SCAN-D4": 3.43, "B2GP-PLYP-D3(BJ)": 3.93}], "agreement": {"margin": 0.05, "all methods": {"on_each_member's_sign": {"agree": 3, "disagree": 0}, "on_each_pair's_order": {"agree": 2, "disagree": 1}}, "PBE0-D3(BJ) against ωB97M-V": {"on_each_member's_sign": {"agree": 3, "disagree": 0}, "on_each_pair's_order": {"agree": 2, "disagree": 1}, "mean_difference": -0.0867, "mean_absolute_difference_as_percent_of_the_mean_size": 4.3, "mean_absolute_difference_in_changes_between_members_as_percent_of_their_mean_size": 26.5}, "r²SCAN-D4 against ωB97M-V": {"on_each_member's_sign": {"agree": 3, "disagree": 0}, "on_each_pair's_order": {"agree": 2, "disagree": 1}, "mean_difference": -0.11, "mean_absolute_difference_as_percent_of_the_mean_size": 4.8, "mean_absolute_difference_in_changes_between_members_as_percent_of_their_mean_size": 27.6}, "B2GP-PLYP-D3(BJ) against ωB97M-V": {"on_each_member's_sign": {"agree": 3, "disagree": 0}, "on_each_pair's_order": {"agree": 3, "disagree": 0}, "mean_difference": 0.223, "mean_absolute_difference_as_percent_of_the_mean_size": 6.9, "mean_absolute_difference_in_changes_between_members_as_percent_of_their_mean_size": 29.6}}}, {"quantity": "the threshold at 0 K of dissociative ionisation, in eV", "methods_and_checks": ["A threshold is the least energy that an electron has to bring for the parts at rest, with no barrier or resonance calculated, and a negative one means that the step gives out energy. Single points in PySCF, in a triple-zeta basis with diffuse functions (quadruple zeta for CCSD(T)), on ωB97X-D3(BJ) structures, with a shared spin–orbit shift and, unless the value is vertical, zero-point energy. A member may never have been made. Each ion has the lowest form that any start reached. Other isomers weren't searched for, and may lie lower. The check that follows covers only the members that are marked as within it. On 16 measured thresholds of dissociative ionisation (of halomethanes, three hydrides and three carbonyls), ωB97M-V is off by a mean of 0.25 eV (2.1%), which passes the limit of 3% that was set beforehand, as do its trends."], "members": [{"member": "e⁻ + Ta(NtBu)(NMe2)2 → Ta(NtBu)(NMe2)⁺ + NMe2 + 2 e⁻", "ωB97M-V": 10.05, "PBE0-D3(BJ)": 9.8, "r²SCAN-D4": 9.73, "B2GP-PLYP-D3(BJ)": 9.89}, {"member": "e⁻ + Mo(NtBu)(NMe2)2 → Mo(NtBu)(NMe2)⁺ + NMe2 + 2 e⁻", "note": "The methods disagree on the spin of Mo(NtBu)(NMe2)2: the triplet is lower in PBE0-D3(BJ), by up to 0.02 eV. The relaxed Mo(NtBu)(NMe2)2 is taken as the singlet in every method. The methods disagree on the spin of Mo(NtBu)(NMe2)⁺: the singlet is lower in B2GP-PLYP-D3(BJ), by up to 0.02 eV. The relaxed Mo(NtBu)(NMe2)⁺ is taken as the triplet in every method. Its own record has more doubts.", "ωB97M-V": 9.42, "PBE0-D3(BJ)": 9.08, "r²SCAN-D4": 9.0, "B2GP-PLYP-D3(BJ)": 9.67}, {"member": "e⁻ + W(NtBu)(NMe2)2 → W(NtBu)(NMe2)⁺ + NMe2 + 2 e⁻", "note": "The triplet of W(NtBu)(NMe2)⁺ lies too close to its singlet to be sure of its spin. In ωB97M-V, W(NtBu)(NMe2)⁺ is a mixture of spins (⟨S²⟩ is 0.39, against 0.00 for a pure singlet), and no energy is corrected for that.", "ωB97M-V": 10.23, "PBE0-D3(BJ)": 10.02, "r²SCAN-D4": 9.89, "B2GP-PLYP-D3(BJ)": 10.23}], "agreement": {"margin": 0.05, "all methods": {"on_each_member's_sign": {"agree": 3, "disagree": 0}, "on_each_pair's_order": {"agree": 3, "disagree": 0}}, "PBE0-D3(BJ) against ωB97M-V": {"on_each_member's_sign": {"agree": 3, "disagree": 0}, "on_each_pair's_order": {"agree": 3, "disagree": 0}, "mean_difference": -0.267, "mean_absolute_difference_as_percent_of_the_mean_size": 2.7, "mean_absolute_difference_in_changes_between_members_as_percent_of_their_mean_size": 16.0}, "r²SCAN-D4 against ωB97M-V": {"on_each_member's_sign": {"agree": 3, "disagree": 0}, "on_each_pair's_order": {"agree": 3, "disagree": 0}, "mean_difference": -0.36, "mean_absolute_difference_as_percent_of_the_mean_size": 3.6, "mean_absolute_difference_in_changes_between_members_as_percent_of_their_mean_size": 12.3}, "B2GP-PLYP-D3(BJ) against ωB97M-V": {"on_each_member's_sign": {"agree": 3, "disagree": 0}, "on_each_pair's_order": {"agree": 3, "disagree": 0}, "mean_difference": 0.03, "mean_absolute_difference_as_percent_of_the_mean_size": 1.4, "mean_absolute_difference_in_changes_between_members_as_percent_of_their_mean_size": 50.6}}}, {"quantity": "the threshold at 0 K of dissociative attachment, with the electron on what remains, in eV", "methods_and_checks": ["A threshold is the least energy that an electron has to bring for the parts at rest, with no barrier or resonance calculated, and a negative one means that the step gives out energy. Single points in PySCF, in a triple-zeta basis with diffuse functions (quadruple zeta for CCSD(T)), on ωB97X-D3(BJ) structures, with a shared spin–orbit shift and, unless the value is vertical, zero-point energy. A member may never have been made. Each ion has the lowest form that any start reached. Other isomers weren't searched for, and may lie lower. Thresholds of attachment aren't checked against measurements."], "members": [{"member": "e⁻ + Ta(NtBu)(NMe2)2 → Ta(NtBu)(NMe2)⁻ + NMe2", "ωB97M-V": 3.26, "PBE0-D3(BJ)": 3.36, "r²SCAN-D4": 3.37, "B2GP-PLYP-D3(BJ)": 3.48}, {"member": "e⁻ + Mo(NtBu)(NMe2)2 → Mo(NtBu)(NMe2)⁻ + NMe2", "note": "The methods disagree on the spin of Mo(NtBu)(NMe2)2: the triplet is lower in PBE0-D3(BJ), by up to 0.02 eV. The relaxed Mo(NtBu)(NMe2)2 is taken as the singlet in every method. In the reference determinant of B2GP-PLYP-D3(BJ), Mo(NtBu)(NMe2)⁻ is a mixture of spins (⟨S²⟩ is 2.26, against 2.00 for a pure triplet), which makes B2GP-PLYP-D3(BJ) less sure.", "ωB97M-V": 2.24, "PBE0-D3(BJ)": 2.3, "r²SCAN-D4": 2.35, "B2GP-PLYP-D3(BJ)": 2.69}, {"member": "e⁻ + W(NtBu)(NMe2)2 → W(NtBu)(NMe2)⁻ + NMe2", "note": "The methods disagree on the spin of W(NtBu)(NMe2)⁻: the singlet is lower in r²SCAN-D4, by up to 0.05 eV. The relaxed W(NtBu)(NMe2)⁻ is taken as the triplet in every method.", "ωB97M-V": 2.89, "PBE0-D3(BJ)": 2.98, "r²SCAN-D4": 3.05, "B2GP-PLYP-D3(BJ)": 3.29}], "agreement": {"margin": 0.05, "all methods": {"on_each_member's_sign": {"agree": 3, "disagree": 0}, "on_each_pair's_order": {"agree": 3, "disagree": 0}}, "PBE0-D3(BJ) against ωB97M-V": {"on_each_member's_sign": {"agree": 3, "disagree": 0}, "on_each_pair's_order": {"agree": 3, "disagree": 0}, "mean_difference": 0.0833, "mean_absolute_difference_as_percent_of_the_mean_size": 3.0, "mean_absolute_difference_in_changes_between_members_as_percent_of_their_mean_size": 3.9}, "r²SCAN-D4 against ωB97M-V": {"on_each_member's_sign": {"agree": 3, "disagree": 0}, "on_each_pair's_order": {"agree": 3, "disagree": 0}, "mean_difference": 0.127, "mean_absolute_difference_as_percent_of_the_mean_size": 4.5, "mean_absolute_difference_in_changes_between_members_as_percent_of_their_mean_size": 4.9}, "B2GP-PLYP-D3(BJ) against ωB97M-V": {"on_each_member's_sign": {"agree": 3, "disagree": 0}, "on_each_pair's_order": {"agree": 3, "disagree": 0}, "mean_difference": 0.357, "mean_absolute_difference_as_percent_of_the_mean_size": 12.8, "mean_absolute_difference_in_changes_between_members_as_percent_of_their_mean_size": 22.5}}}]}